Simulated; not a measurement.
{"formula": "MoSe2", "space_group": "P6_3/mmc", "property": "pair of antisites", "of": {"defect": "Mo and Se on each other's sites", "charge": 0}, "method": {"name": "r²SCAN+rVV10 supercell, relaxed in a fixed cell", "program": "dft", "known_error": "It wasn't checked against measurement; in seven tests a larger cell changed it by up to 0.34 eV, and may change it by more where the two atoms aren't neighbours or leave their sites."}, "notes": ["Two nearby atoms of unlike elements, from among Mo and Se, were exchanged in a supercell of 72 atoms that repeats every 11.5 Å, and all atoms were relaxed in the fixed cell.", "Only the neutral defect was calculated, though in a crystal with a gap a charged one may cost less."], "caution": "The crystal's structure or ground state is in some doubt; see the notes after the results.", "values": {"energy_to_exchange_two_nearby_atoms_eV": 8.02}, "structure": {"cell": {"a": 3.305, "c": 13.092}, "sites": [["Mo", "2c", "1/3", "2/3", 0.25], ["Se", "4f", "1/3", "2/3", 0.6234]], "relaxed_in": "r²SCAN+rVV10", "starting_structure": "a calculated one from the Materials Project"}, "ground_state": {"method": "r²SCAN+rVV10", "program": "dft", "energy_above_hull_meV_per_atom": 0, "magnetic_order": "none"}, "notes_on_the_results": {"notes": ["The pair is Mo–Se (2.53 Å), whose exchange takes 8.02 eV.", "The mean distance to the atoms that were nearest to each site goes from 2.53 to 2.90 Å with Se on Mo's site and from 2.53 to 2.44 Å with Mo on Se's site. The distances that shorten by 0.4 Å or more, to under 3.6 Å, are 2 Mo–Se from 3.31 to 2.64 Å, 1 Mo–Mo from 4.16 to 3.47 Å and 2 Se–Se from 4.16 to 3.45 Å. Besides, 1 Se and 1 Mo move by 0.9 to 1.2 Å.", "The crystal's gap in r²SCAN+rVV10 is 0.98 eV, and the swap leaves 4.0 empty states in it, about 0.7 eV above the valence band.", "A learned potential (PET-OMat) finds that Mo–Se (2.53 Å) goes back, so DFT started that pair from the undistorted crystal. The relaxation kept any symmetry that the pair has, which may be all that stops its atoms from going back.", "The remaining notes are on the crystal's structure and ground state.", "At its size, the gap in r²SCAN+rVV10 is typically 20 to 40% too narrow, by our tests, and can be under half the real one."]}, "run_times": {"this_property": ["The learned potential PET-OMat, relaxations of a supercell with an antisite pair (72 atoms, 1 defect position): 51 s on 16 vCPUs (AMD EPYC).", "r²SCAN+rVV10 relaxation in a fixed cell, 2 runs (72 atoms, 2×2×2 k-mesh): 17 min (5 steps) and 28 min (16 steps) on 16 vCPUs (AMD EPYC).", "r²SCAN+rVV10 single point, 3 runs (72 atoms): from 6.6 min to 11 min (both of those: 2×2×2 k-mesh, spin-polarised) on 16 vCPUs, summing to 26 min.", "r²SCAN+rVV10 single point, 2 runs (6 atoms): 6 s (96 k-points) and 9 s (576 k-points) on 4 vCPUs (Intel Xeon).", "Together these used 19 vCPU-hours.", "Its runs, timed or not, include those on the perfect crystal."]}}